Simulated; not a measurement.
{"formula": "Pd3Zn", "space_group": "I4/mmm", "property": "optical response and colour of a metal", "method": {"name": "r²SCAN", "program": "dft", "known_error": "In our tests on 21 metals, its reflectance near 633 nm missed the measured one by 4 percentage points in the median, but by 19 to 28 in copper, TiN and AuAl₂, and in an earlier test by 38 in VN."}, "notes": ["The spectrum is that of independent particles, without local fields or spin–orbit coupling. The free electrons' damping isn't calculated, but taken as 0.1 eV. The transitions between bands are smeared by 0.1 eV, and their lifetimes, which would smooth peaks and dips, are left out.", "A reflectance is a flat surface's at normal incidence, and the colour is that of its mirror reflection in daylight. They and ε are means over polarisations. The film is free-standing and has that mean ε, and the sunlight is AM1.5G. The sphere is far smaller than the wavelength, and a value for a range is a mean over photon energy.", "These are the figures of the magnetic order that is given, and can change much with that order. The plasma energy and colour can be far off if the moments are false.", "The lowest plasmon is taken as the first energy at which ε₁ rises through zero with an ε₂ under 2, or under 5 if that zero is sharp."], "caution": "The crystal's structure or ground state is in some doubt; see the notes after the results.", "values": {"unscreened_plasma_energy_of_free_electrons_eV": 4.54, "least_unscreened_plasma_energy_over_polarisations_eV": 3.38, "polarisation_of_plasmon_and_onset": "across c", "lowest_plasmon_eV": null, "interband_onset_eV": null, "reflectance_percent": {"450 nm": 61, "550 nm": 64, "633 nm": 66, "650 nm": 67}, "permittivity_at_633_nm": {"ε1": -11, "ε2": 20}, "interband_ε2": {"0.5 eV": 71, "0.75 eV": 53, "1 eV": 56, "1.25 eV": 48, "1.5 eV": 29, "2 eV": 20, "3 eV": 10, "5 eV": 5.0}, "plasmonic_quality_−ε1/ε2_at_633_nm": 0.55, "colour_CIELAB": {"L*": 84, "a*": 1, "b*": 3, "C*": 3}, "sunlight_absorbed_by_an_opaque_piece_percent": 32, "daylight_through_a_10_nm_film_percent": 24, "width_of_hyperbolic_range_eV": 0.0, "absorption_of_a_small_sphere_in_water_um2_per_um3": {"400 to 700 nm": 17, "700 to 1350 nm": 3.5}, "mean_interband_ε2_from_800_to_2500_nm": 50}, "structure": {"cell": {"a": 3.861, "c": 15.572}, "sites": [["Pd", "4c", 0, 0.5, 0], ["Pd", "4d", 0, 0.5, 0.25], ["Pd", "4e", 0, 0, 0.1257], ["Zn", "4e", 0, 0, 0.3765]], "relaxed_in": "r²SCAN", "starting_structure": "a calculated one from the Alexandria database"}, "ground_state": {"method": "r²SCAN", "program": "dft", "energy_above_hull_meV_per_atom": 25, "magnetic_order": "ferromagnetic", "kind_of_order_is_decided_in_this_method": false}, "notes_on_the_results": {"notes": ["The free electrons' plasma energy is 4.54 eV (5.0 across c and 3.4 along c). The plasmon is given for light polarised across c, where the crystal conducts best. That polarisation's ε₁ first rises through zero at 7.47 eV, but with an ε₂ of 2.7 that is too damped to count as a plasmon. With such a loss a zero counts only if its width is under a fifth of its energy, and this one's width is 3.87 eV. That polarisation has no plasmon up to 24 eV.", "For light polarised across c, the ε₂ of the transitions between bands is already over 1 at 0.3 eV, the lowest energy that is looked at, so no onset is given.", "The absorption of a small sphere of it in water has no strong, clear peak between 0.5 and 5 eV, but rises to 98 μm² per μm³ by 5 eV. The sphere's plasmon needs ε₁ near −3.5 and a small ε₂.", "From 0.86 eV to 1.12 eV, ε₁ is negative for one polarisation and positive for another, and that is the widest of several such stretches. But to count as hyperbolic it has to be larger in size than ε₂ in both, and no such range is 0.05 eV wide. Within that stretch it comes nearest at 0.96 eV, where ε is −16 + 60i across c and 7.0 + 53i along c.", "The remaining notes are on the crystal's structure and ground state.", "The magnetic order is undecided, since the lowest states are too close to rank with confidence. DFT often gives a metal weak moments that the real one lacks, so this one's may not be real."]}, "run_times": {"this_property": ["r²SCAN single point with independent-particle optics (8 atoms, 800 k-points, 400-point k-mesh for the optics, 134 bands, k·p interpolation between the k-points, spin-polarised): 3.3 min on 4 vCPUs (Intel Xeon)."]}}